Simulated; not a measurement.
{"formula": "NdMg2", "space_group": "Fd-3m", "property": "relaxed structure and formation energy", "method": {"name": "r²SCAN", "program": "our DFT code", "known_error": "On compounds of trivalent lanthanides with 4f in the core in our tests, it missed measured volumes by 1.5% and five formation enthalpies by 0.1 eV per atom on average. Its competing phases and elements may have used one too. Put on one zero, their energies agreed within 0.13 meV per atom in nine of ten, but about one magnetic run in fifty ended in another state."}, "notes": ["A learned potential took the relaxation's first steps, and DFT finished it. No distortion of lower symmetry was looked for, except any that an order of spins or orbitals brings, so the crystal may be unstable against one.", "The hull is built from a list of measured and predicted phases of these elements, in the same method. Most of those were relaxed by a learned potential and then loosely by DFT, which in a few left the potential's cell as it was.", "The states at the Fermi level are averaged over about 0.1 eV.", "The formation energy is relative to double hcp Nd and hcp Mg.", "Nd is calculated as trivalent, with its 4f electrons held in the core, so their moment and levels are left out. Its PAW file is pslibrary's, regenerated with an added f projector that was set by agreement with VASP.", "Holding 4f in the core leaves false steps in formation energy from one lanthanide to the next. The energy above the hull mostly cancels these steps. A frozen 4f shell overstates the lanthanides' contraction. In our r²SCAN tests against measured cells, insulators' volumes were typically 2% too large with Pr or Nd and 1 to 2% too small with Dy to Tm, against 0.5% too large with Y, La or Lu."], "structure": {"origin_choice": 2, "cell": {"a": 8.677}, "sites": [["Nd", "8a", 0.125, 0.125, 0.125], ["Mg", "16d", 0.5, 0.5, 0.5]], "relaxed_in": "r²SCAN", "before_relaxation": {"source": "a measured one from the Crystallography Open Database", "space_group": "Fd-3m", "origin_choice": 2, "cell": {"a": 8.671}, "sites": [["Nd", "8a", 0.125, 0.125, 0.125], ["Mg", "16d", 0.5, 0.5, 0.5]]}}, "values": {"formation_energy_eV_per_atom": -0.131, "energy_above_hull_meV_per_atom": 8, "band_gap_eV": 0.0, "states_at_fermi_level_per_eV_per_atom": 0.94, "unenhanced_sommerfeld_coefficient_mJ_per_K2_per_mol_of_atoms": 2.22, "density_g_per_cm3": 3.92, "volume_Å3_per_atom": 27.22, "magnetic_order_without_4f_moments": "none", "dimensions_of_bonding": 3, "is_polar": false, "nearest_neighbours_Å": {"Mg–Mg": 3.07, "Nd–Mg": 3.6}, "neighbours": {"Nd": "12 Mg at 3.60 Å and 4 Nd at 3.76 Å", "Mg": "6 Mg at 3.07 Å and 6 Nd at 3.60 Å [icosahedron]"}, "lowest_mixture_of_other_formulas": [{"formula": "NdMg3", "space_group": "Fm-3m", "share_of_atoms": 0.667, "formation_energy_eV_per_atom": -0.146, "structure_is_from": "the Materials Project"}, {"formula": "NdMg", "space_group": "Pm-3m", "share_of_atoms": 0.333, "formation_energy_eV_per_atom": -0.127, "structure_is_from": "the Materials Project"}], "energy_above_that_mixture_meV_per_atom": 8}, "measured": ["Measured at an unlisted temperature: a = 8.671 Å (Metallurgical Transactions A: Physical Metallurgy and Materials Science 21, 2109, 1990; COD 1537775). The relaxed volume is 0.2% larger.", "The measured magnetic order is ferromagnetic, by neutron diffraction, on a polycrystal (Loidl et al., Journal of Applied Physics, 1981). The calculation holds the 4f electrons of Nd in the core, and so leaves out their moments.", "A real order can be non-collinear, or repeat over a longer distance than any of the few arrangements that are calculated.", "Measured: volume 27.16 Å³/atom (diffraction)."], "notes_on_the_results": {"notes": ["Another structure of this formula, one built by analogy with a form of LaMg₂, in space group P6_3/mmc, lies 10 meV per atom above the crystal.", "The relaxed crystal is itself among the listed phases, one from the Materials Project, and the Materials Project or the COD lists a sample in its space group.", "No lower state came from starting with parallel or opposed spins. The first, coarse run had moments, which died in the relaxation."]}, "run_times": {"relaxation_and_ground_state": ["The learned potential PET-OMat, first guess at the structure, which DFT may not use (6 atoms): 7 s on 4 vCPUs (AMD EPYC).", "Our DFT code, r²SCAN single point, 10 runs: from 6 s (6 atoms, 6×6×6 k-mesh, light settings) to 21 s (12 atoms, 108 k-points, spin-polarised, light settings) on 4 vCPUs (AMD EPYC), summing to 1.8 min.", "Our DFT code, r²SCAN relaxation, 2 runs (6 atoms, 6×6×6 k-mesh, spin-polarised, 4 steps): 13 to 14 s each on 4 vCPUs (AMD EPYC).", "Our DFT code, r²SCAN single point with band energies (6 atoms, 7×7×7 k-mesh, bands at 68 k-points): 12 s on 4 vCPUs (AMD EPYC).", "Together these used 10 vCPU-minutes."]}}